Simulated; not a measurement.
{"formula": "ZnP2O6", "space_group": "C2/c", "property": "band gap", "method": {"name": "HSE06, without phonons or spin–orbit coupling, but for the values that name the coupling", "program": "dft"}, "notes": ["HSE06's band edges were sought on its k-mesh, at points where the ground state's bands lie at or near their edges, and where its own levels pointed to a narrower gap. So a place that symmetry doesn't fix is usually taken from those bands, and is only rough.", "Coordinates of k are in the reciprocal axes of the conventional cell."], "values": {"band_gap_eV": 7.08, "gap_type": "indirect", "valence_top_at": "near k = (0.63, 0, −0.05)", "conduction_bottom_at": "Γ", "least_direct_gap_eV": 7.13, "least_direct_gap_at": "Γ", "band_gap_with_spin_orbit_eV": 7.08}, "structure": {"cell": {"a": 9.752, "b": 8.875, "c": 4.982, "beta": 108.43}, "sites": [["Zn", "4e", 0, 0.1171, 0.25], ["P", "8f", 0.2132, 0.4102, 0.2412], ["O", "8f", 0.125, 0.0733, 0.6577], ["O", "8f", 0.148, 0.494, 0.4585], ["O", "8f", 0.1496, 0.2571, 0.1912]], "relaxed_in": "r²SCAN", "starting_structure": "a measured one from the Crystallography Open Database"}, "ground_state": {"method": "r²SCAN", "program": "dft", "energy_above_hull_meV_per_atom": 0, "band_gap_eV": 5.71, "magnetic_order": "none"}, "notes_on_the_results": {"notes": ["Spin–orbit coupling doesn't change the gap in r²SCAN on this structure, and so is taken not to change HSE06's."], "on_the_method": {"known_error": "In our tests on 19 crystals other than halides to which it gave over 6 eV, HSE06 missed the measured gap, mostly an edge of absorption, by 0.65 eV on average, and was usually too narrow."}}, "run_times": {"this_property": ["HSE06 single point with band energies (18 atoms, 30 k-points, bands at 3 k-points): 45 s on 16 vCPUs (AMD EPYC).", "r²SCAN+SOC single point with band energies (18 atoms, 48 k-points, with a search for the band edges): 3.7 min on 16 vCPUs (Intel Xeon).", "Together these used 71 vCPU-minutes.", "Of these, the runs added for a study of the band edges with spin–orbit coupling used 59 vCPU-minutes."]}}